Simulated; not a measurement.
{"formula": "Bi3InSn2Se8", "space_group": "C2/m", "property": "point defect", "of": {"defect": "Bi vacancy", "site": ["Bi", "2a", 0, 0, 0]}, "method": {"name": "r²SCAN+rVV10 supercell at one k-point, searched from several starting structures in PBEsol, corrected for its size, and set against HSE06's band edges", "program": "VASP 6.6.1, with our DFT code for the band edges and the permittivity, and pydefect 0.10.1 for the correction", "known_error": "This sort of defect wasn't checked systematically, but donors' levels deeper than 0.1 eV were 0.4 eV from measured ones on average, and anion vacancies' 0.6 eV; formation energies were 0.5 eV off for Schottky and Frenkel pairs, nearly all in halides, and a like calculation of neutral oxygen vacancies was 0.8 eV off."}, "notes": ["Charges from +1 to −3 were calculated, in a supercell of 70 atoms whose images lie 12.4 Å apart. There, at one mean-value k-point, away from Γ, VASP relaxed 27 defect structures with PBEsol, and then, with r²SCAN+rVV10, the best at each charge that the defect held. A relaxation stops, often at its first step in the second functional, once it is predicted to gain under 4 meV more in the first or 8 meV in the second, and that gain is counted. One that runs out of steps may have up to 50 meV left. The size correction (after Kumagai and Oba) uses a static permittivity of 26 to 69 by axis. Of two sites it is on the one that is lowest at a charge of −3, by 0.12 eV in PBEsol. Its other charges were started only there, and on another site its levels may differ.", "At a charge of −1 or above, the vacancy's holes can bond the anions around it in many ways. So further starting structures brought those anions together, or moved one towards the empty site. The most promising new structures, if any, were also relaxed in r²SCAN+rVV10, and count where it finds them clearly lower. A still lower one isn't ruled out.", "Only the nearest neighbours are listed, so longer bonds may be left out.", "The remaining notes are on the crystal's structure and ground state.", "Without spin–orbit coupling, the gap in r²SCAN+rVV10 of a compound of Pb, Bi or Po can be far wider than the real one, as it is in PbTe and Bi₂Te₃.", "With spin–orbit coupling a gap in r²SCAN+rVV10 is usually too narrow, so it needn't be nearer the real one than the gap without."], "caution": "Some of these results are doubtful; see the notes after them.", "structure": {"cell": {"a": 13.636, "b": 4.123, "c": 15.429, "beta": 114.09}, "sites": [["Bi", "2a", 0, 0, 0], ["Bi", "4i", 0.3495, 0, 0.1396], ["In", "2d", 0, 0.5, 0.5], ["Sn", "4i", 0.2819, 0, 0.6428], ["Se", "4i", 0.0028, 0, 0.1918], ["Se", "4i", 0.1184, 0, 0.4648], ["Se", "4i", 0.3354, 0, 0.9365], ["Se", "4i", 0.3397, 0, 0.3209]], "relaxed_in": "r²SCAN+rVV10", "starting_structure": "a calculated one from the Open Quantum Materials Database"}, "values": {"host_band_gap_eV": 0.65, "stable_charges": [0, -1, -2, -3], "further_charges_may_be_stable": true, "transition_levels": [{"charges": "0/-1", "above_valence_band_eV": 0.0, "below_conduction_band_eV": 0.65, "kind": "shallow acceptor"}, {"charges": "-1/-2", "above_valence_band_eV": 0.01, "below_conduction_band_eV": 0.64, "kind": "shallow acceptor"}, {"charges": "-2/-3", "above_valence_band_eV": 0.03, "below_conduction_band_eV": 0.62, "kind": "shallow acceptor"}], "formation_energy_with_fermi_level_at_valence_band_top_eV": {"0": 2.01, "-1": 2.01, "-2": 2.02, "-3": 2.05}, "formation_energy_with_fermi_level_in_mid_gap_eV": 1.07, "growth_for_these_energies": {"favours_the_defect": "most", "chemical_potentials_from_elements_at_0_K_eV": {"Bi": -0.54}, "in_equilibrium_with": ["the phases into which the crystal would decompose, in its place", "solid Bi₂Se₃ from the Materials Project", "solid SnSe from the Materials Project", "solid SnSe₂ from the Materials Project"]}, "opposite_growth": {"chemical_potentials_from_elements_at_0_K_eV": {"Bi": -0.17}, "in_equilibrium_with": ["the phases into which the crystal would decompose, in its place", "solid Bi₂Se₃ from the Materials Project", "solid In₂Se₃ (structure by analogy)", "solid BiIn₂Se₄ (structure by analogy)"], "adds_to_formation_energy_eV": 0.37}}, "ground_state": {"method": "r²SCAN+rVV10", "program": "our DFT code", "energy_above_hull_meV_per_atom": 8, "magnetic_order": "none"}, "notes_on_the_results": {"notes": ["Aligned by the mean electrostatic potential, HSE06's valence-band top lies 0.14 eV below r²SCAN+rVV10's, and its conduction-band bottom 0.05 eV above r²SCAN+rVV10's, whose gap is 0.46 eV with the supercell's settings. Spin–orbit coupling is left out, and may narrow that gap by up to about 1 eV. Unless it is said below, a deep level stays put while those edges move, so its depth changes by that edge's shift.", "The level (0/−1) is shallow: no deeper state of its hole was found by a search that began in PBEsol, and a hydrogen-like model with a calculated band mass of 0.56 free-electron masses binds it by under 0.01 eV. The level (−1/−2) is shallow: no deeper state of its hole was found by a search that began in PBEsol, and a hydrogen-like model with a calculated band mass of 0.56 free-electron masses binds it by roughly 0.012 eV. The level (−2/−3) is shallow: no deeper state of its hole was found by a search that began in PBEsol, and a hydrogen-like model with a calculated band mass of 0.56 free-electron masses binds it by roughly 0.028 eV.", "At a charge of −3, its 6 nearest Se (at first 2.91 to 2.94 Å away) move by up to 0.2 Å inwards.", "At a charge of −1 it or the atoms near it can rearrange, but the best such structure that was found misses being stable by 0.21 eV where it comes nearest: one Se atom nearby moves 1.0 Å towards the site, and then has 1 Se at 2.38 Å and 1 Bi at 2.85 Å, while one other Se atom moves 1.0 Å towards the site.", "These energies put the crystal 8 meV per atom above its competing phases of other formulas, which is within the functional's error, so it is taken as level with them, which narrows the chemical potentials' range or fixes them.", "With the Fermi level at the valence-band top, Sn on Bi's site and a distant vacancy of Sn together cost 0.7 eV less, so there this vacancy may turn into such a pair.", "With the Fermi level at the valence-band top, the formation energy is 2.23 eV at a charge of +1. By these runs that charge is never stable, and in a larger cell the defect may not keep it.", "The remaining notes are on the crystal's structure and ground state.", "Spin–orbit coupling takes the ground state's density of states at the Fermi level from 0.00 to 0.03 per eV per atom."]}, "run_times": {"this_property": ["Our DFT code, r²SCAN single point (14 atoms, 36 k-points): 12 s on 4 vCPUs (AMD EPYC).", "Our DFT code, r²SCAN single point (14 atoms, 135 k-points): 10 s on 16 vCPUs (Intel Xeon).", "Our DFT code, r²SCAN single point with band energies, 3 runs (14 atoms, 80 k-points): from 26 s (bands at 10 k-points) to 75 s (bands at 98 k-points) on 4 vCPUs (Intel Xeon), summing to 2.2 min.", "Our DFT code, r²SCAN single point with band energies, 3 runs (14 atoms): from 7 s (64 k-points, bands at 4 k-points) to 15 s (80 k-points, bands at 10 k-points) on 16 vCPUs, summing to 32 s.", "Our DFT code, HSE06 single point with band energies (14 atoms, 40 k-points, bands at 4 k-points): 3.2 min on 32 vCPUs (AMD EPYC).", "Our DFT code, r²SCAN DFPT Γ-point phonons, permittivity and Born charges with their ground state (14 atoms, 135 k-points, 270-point k-mesh for the density and further k-points of its own for the field's response): 5.9 min on 16 vCPUs (AMD EPYC).", "pydefect, finite-size charge corrections, 29 runs: 2 to 3 s each on 4 vCPUs, summing to 62 s.", "Its runs, timed or not, include those on the perfect crystal, and any on an element, but not those behind its hull of competing phases."]}}